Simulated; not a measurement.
{"fragment": "COOH", "formula": "CHO2", "covered_by": "F*, 12 in the cell, or 11.6 a nm²", "face": "Ir(111)", "about": "Part of a network of reactions for the thermal atomic layer deposition of Ir on itself. The slab was cut from the crystal at rev-vdW-DF2's lattice (a = 3.859 Å), and is 11.1 Å thick, with its lowest 67% of atoms held. In rev-vdW-DF2's tests of this slab with Cl, CO and an adatom, a finer k-mesh than the energies' moved an energy of adsorption by up to 0.02 eV (1.0%), a wider cell (where the site was the same) by 0.05 eV (2.3%), and more held layers by 0.06 eV (2.9%), where the percentages are of those energies' mean size.", "method": "Plane-wave PAW DFT in our DFT code. rev-vdW-DF2 made the structures and vibrations, from starts that learned potentials proposed, and r²SCAN+rVV10, optB88-vdW and RPBE are single points on those structures. optB88-vdW is close kin to rev-vdW-DF2, so their agreement shows little. RPBE has no dispersion, so it binds large fragments too weakly, to the slab and to each other. A star marks what is adsorbed. Energies are electronic, with no zero-point energy unless they say so. PET-MAD ran with D3 dispersion. The slab is Ir96, with its lowest 64 atoms held, in a cell of 1.03 nm² by 27.5 Å, with a dipole correction. Its k-mesh is 2×2 shifted for structures and 3×3 shifted for energies, which are extrapolated from a Gaussian smearing of 0.2 eV. Each energy had a search for lower electronic states. rev-vdW-DF2's also tested for a magnet, and the other methods have spin only where it found one. In a bond or a structure the slab's atoms are marked (s) and the layer's (l), and z is from the slab's highest atom under the layer alone. Atoms count as bonded within 1.22 times the sum of their covalent radii plus 0.1 Å, and hollows of different stacking aren't told apart. Wavenumbers are with the slab held still, so by the reduced mass the stretch of a bond to one of its atoms is too low, by up to about half where that atom is much the lighter. The layer is held still too, so the stretch of a heavy atom's bond to one of its light atoms can be several times too low. The layer's copies are spectators, and whatever the equation names is added to them. Every structure has that same count, which stay whole on the slab but are arranged anew, and its energy is taken against the layer alone, as its own search arranged it, which needn't be the lowest way. What is added can squeeze the spectators into the rest of a small cell, which can cost more than on a wide face at this coverage. Only a metal atom that is added, bare or in a complex, may bond to spectators, and not if one of its ligands is their like. Any other bond to one counts as another species, and so as another step. Whether such a layer would form, or last at a process's temperature, isn't tested here.", "the_layer_alone_in_rev-vdW-DF2": {"copies_by_their_bonds": {"F to 1 Ir": 12}}, "known_errors": ["Against 9 binding energies of H, O and small molecules on Ru, Rh and Ir, derived from measurements, the mean absolute error was 0.33 eV (29% of the mean size) in rev-vdW-DF2, 0.49 (43%) in r²SCAN+rVV10, 0.33 (29%) in optB88-vdW and 0.29 (25%) in RPBE. In rev-vdW-DF2, all of them were too strong. RPBE's error is mostly that of NH₃ and two alkanes, which it binds too weakly or not at all. In rev-vdW-DF2, 7 differences between them of over 0.2 eV (0.61 on average) were 25% off, and 100% had the right sign. So rev-vdW-DF2 missed our pass mark (0.2 eV and 25%, with differences under 50% off and 85% right in sign). Trends between faces are barely tested. No measured case had a halogen, a precursor or a large ligand, or was on Mo or a compound.", "That check is of clean faces. Among spectators only two values were checked, water's binding among O on Ru and CO's barrier to burning among O on Rh (with 0.44 of a layer, against the measured 0.5), and the mean absolute error was 0.18 eV (20% of the mean size) in rev-vdW-DF2, 0.33 (37%) in r²SCAN+rVV10, 0.18 (21%) in optB88-vdW and 0.27 (30%) in RPBE. These are too few for a pass.", "A lower arrangement may exist. A fragment that is no step's reactant has seldom had such a start.", "Of 161 random states and tops on covered faces, a search twice as long from another seed found one lower by over 0.1 eV for 29 (18%), by 1.12 eV at most, and only a higher one for 25. It found one for 1 of the 2 that had none.", "In 14 random cases with no spin in the narrower cells, VASP's r²SCAN+rVV10 gave the saddles' heights over their two ends within 0.008 eV of this program's on average (1.0% of their mean size), and 0.04 eV at worst."], "search": "The learned potential PET-MAD relaxed 72 starts, and then 32 changes to the lowest. Some were set aside, as it bonded to a spectator (20 starts); it broke up (1 start); a spectator rose out of contact with the slab (1 start). Another learned potential relaxed the lowest again. DFT relaxed 3 of the proposed structures.", "reaction": "2 H2O(g) + CH4(g) → COOH* + 3.5 H2(g)", "its_energy_eV": {"covered": {"rev-vdW-DF2": 0.44, "r²SCAN+rVV10": 0.41, "optB88-vdW": 0.36, "RPBE": 1.59, "range": "1.23 eV, 176% of their mean size (0.08 eV without RPBE)", "signs": "agree"}, "clean": {"rev-vdW-DF2": 1.02, "r²SCAN+rVV10": 1.05, "optB88-vdW": 0.98, "RPBE": 1.9}}, "rise_from_the_clean_face_eV": {"rev-vdW-DF2": -0.58, "r²SCAN+rVV10": -0.63, "optB88-vdW": -0.62, "RPBE": -0.31, "range": "0.32 eV, 60% of their mean size (0.05 eV without RPBE)", "signs": "agree"}, "in_rev-vdW-DF2": {"bonded": "O to 1 Ir; C to 1 Ir", "bonded_on_the_clean_face": "O to 1 Ir; C to 1 Ir", "bonds_to_the_slab_Å": {"O1–Ir(s)": [2.11], "C2–Ir(s)": [2.02]}, "own_bonds_Å": {"O1–C2": 1.28, "C2–O3": 1.29, "O3–H4": 1.0}, "bader_charge_e": 0.03, "bader_charges_e": {"O1": -0.96, "C2": 1.4, "O3": -1.06, "H4": 0.65}, "work_function_eV": {"the_layer_alone": 8.29, "with_it": 8.04}, "wavenumbers_cm-1": "128 179 217 316 401 544 713 722 1174 1332 1475 3142", "to_the_nearest_spectators_Å": ["H4–F(l) 1.78", "H4–F(l) 2.57", "C2–F(l) 2.60"], "structure_Å": "O1 0.00 0.00 2.00; C2 0.57 -1.14 1.90; O3 0.91 -1.77 2.97; H4 1.37 -2.64 2.74; Ir(s) -0.47 0.53 0.00; Ir(s) 0.85 -1.77 0.00; F(l) 2.15 -4.02 1.95; F(l) -0.51 -4.16 1.89; F(l) -1.93 -1.84 1.88"}, "run_times": ["a search for a fragment's layers with the learned potential PET-MAD (118 atoms): 2,085 s on 16 vCPUs (AMD EPYC).", "anneals by molecular dynamics, and relaxations with a learned potential, and not DFT (108 atoms): 127 s on one shared H100.", "relaxations with a learned potential, and not DFT, 2 runs (108 to 112 atoms): 1 to 2 s each on one shared H100.", "rev-vdW-DF2 relaxation of a slab in our DFT code, 7 runs (108 to 112 atoms): 71 to 222 s each on 16 vCPUs (AMD EPYC, Intel Xeon).", "rev-vdW-DF2 single point on a slab in our DFT code, with a search for lower electronic states, 3 runs (108 to 112 atoms): 63 to 998 s each on 16 vCPUs (AMD EPYC, Intel Xeon).", "a search for a fragment's poses with the learned potential PET-MAD (100 atoms): 265 s on 16 vCPUs (AMD EPYC).", "a search for a fragment's poses among spectators with the learned potential PET-MAD (112 atoms): 384 s on 16 vCPUs (AMD EPYC).", "r²SCAN+rVV10 single point on a slab in our DFT code, with a search for lower electronic states, 2 runs (108 to 112 atoms): 282 to 305 s each on 16 vCPUs (AMD EPYC).", "optB88-vdW single point on a slab in our DFT code, with a search for lower electronic states, 2 runs (108 to 112 atoms): 67 to 101 s each on 16 vCPUs (AMD EPYC).", "RPBE single point on a slab in our DFT code, with a search for lower electronic states, 2 runs (108 to 112 atoms): 52 to 76 s each on 16 vCPUs (AMD EPYC).", "rev-vdW-DF2 force constants of an adsorbate by finite differences in our DFT code (112 atoms): 765 s on 16 vCPUs (AMD EPYC)."]}